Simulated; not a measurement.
{"material": "amorphous SiO₂/largely crystalline HfO₂ with an oxide layer of 75% Ca and 25% Sr", "family": "dipole layers between amorphous silica and largely crystalline hafnia", "design": {"dopant": "Sr", "codopant": "Ca", "share": 75}, "added_cations_1e14_per_cm2": {"Ca": 5.44, "Sr": 1.81}, "method": "Learned potentials made this structure. NEP89 quenched the two films, and PET-MAD relaxed them, and then, with every mass set to 25 u, melted the middle of the stack at 5000 K, held it at 3200 K for 4.5 ps, cooled it to 1400 K in 9 ps and then to 100 K, and relaxed it. r²SCAN at 500 eV (PAW, Γ point, dipole correction) then relaxed it for up to 12 steps, towards 0.12 eV/Å. Atoms tagged 0 stayed where the potentials put them, and those tagged 2 moved as one body. The undoped stacks' and crystalline oxides' values were calculated beforehand in the DFT code, with the same PAW files. A threshold shift is the vacuum step of a blank, which is the same stack with a layer of HfO₂, less this stack's.", "check_against_measurements": "This method missed its check: for six elements, differences between mean shifts were 0.32 V off, where 0.25 was allowed and predicting no change gives 0.44. That supports a large change's direction, and not its size. The other quantities are unchecked. No measured shift was compared for Ca. Measured with Sr alone, in other stacks: the most negative of five caps of unknown dose (Kirsch et al., Applied Physics Letters, 2008), whose shifts were 0.25 to 0.6 V in size (Sivasubramani et al., VLSI Symposium 2007).", "limits": "There is no silicon channel, gate metal or fixed charge, and the layer was put at the interface by hand. The potentials have no explicit long-range electrostatics. PET-MAD's energies favour large dipoles more than r²SCAN's do, so it probably exaggerates differences between layers. The slab's free faces can set its gap. The melt's height is fixed by an assumed volume for each oxide, which the added thickness mostly repeats.", "note": "This is one small glass. Its step scatters from glass to glass by 0.6 to 1.2 V, depending on the layer, so only the mean of many is a prediction. A state's shares are as the DFT code divides it among the atoms, and another division would give other shares.", "zero_of_the_shifts": "The blank only adds HfO₂ to HfO₂, which should shift nothing, yet its vacuum step lies 0.26 ± 0.05 V from that of the stack with no layer, for an unknown cause. So the zero of these shifts is unsure by about that much, and those from the blank were mostly more negative than the measured ones.", "threshold_shift_of_all_cells_V": {"mean": -0.994, "standard_error": 0.088, "cells": 128, "mean_from_the_stack_with_no_layer": -0.729}, "r2SCAN": {"vacuum_step_hafnia_less_silica_eV": 0.759, "slab_gap_eV": 3.199, "highest_filled_state_shares": {"Si": 0.0, "O": 0.95, "Hf": 0.04, "Sr": 0.0, "Ca": 0.01}, "lowest_empty_state_shares": {"Si": 0.33, "O": 0.62, "Hf": 0.0, "Sr": 0.03, "Ca": 0.01}, "threshold_shift_V": -2.6, "largest_force_left_eV_per_angstrom": 0.101, "dopants": {"Ca": {"effective_coordination_number": 4.68, "oxygen_bond_angstrom": 2.327, "share_of_its_oxygens_on_Si": 0.62, "share_of_its_oxygens_on_Hf": 0.42}, "Sr": {"effective_coordination_number": 4.95, "oxygen_bond_angstrom": 2.534, "share_of_its_oxygens_on_Si": 1.0, "share_of_its_oxygens_on_Hf": 0.0}}, "Si_O_Si_bridges": 42, "oxygens_on_one_Si": 12, "O_O_bonds": 0}, "structure_from_the_learned_potentials": {"cell_angstrom": [10.5, 10.5, 29.0], "elements": "Si O O O O Si Si O O O Si O Si O O Si Si O Si Si O O O O O O O Si O O Si O O O O O O O Si O Si Si O O Si O Si O O O O Si O O O O Si O O O Si O O Si O O Si O O Si Si Si O O O O Hf O O Hf Hf O O O O O Hf O O O O O Hf O O O Hf O O O O O O Hf O O Hf Hf Hf O O O O O Hf O O Hf Hf Hf O O Hf O O Hf O O O O Hf Hf O O Hf O Hf O Hf Hf O Hf Hf O O O O O O Sr Ca Ca Ca Ca Ca O Sr O O Ca", "tags": "1111101001001000110101010100110100111100100110101001001000011110010110111121112112111211121211222122111121221212211111122222212121221122221222221111111111111111", "positions_angstrom": [[8.349, 1.268, 12.819], [4.091, 7.44, 15.313], [5.278, 8.975, 13.434], [8.04, 7.564, 13.343], [0.617, 4.663, 16.115], [1.683, 9.349, 6.051], [0.234, 6.333, 10.283], [3.358, 4.165, 8.647], [4.925, 0.256, 5.809], [3.662, 6.38, 10.072], [9.61, 0.079, 6.236], [5.833, 0.377, 8.276], [4.054, 1.582, 13.335], [0.012, 7.313, 8.928], [5.95, 8.423, 5.48], [5.747, 9.278, 8.546], [7.62, 2.435, 10.053], [4.447, 3.066, 12.961], [7.364, 8.308, 6.324], [7.926, 5.565, 10.148], [2.105, 6.207, 7.895], [8.589, 1.878, 11.236], [8.967, 1.576, 6.058], [5.069, 0.89, 14.451], [4.511, 8.769, 7.6], [5.154, 9.639, 10.088], [7.072, 8.589, 7.907], [4.584, 9.181, 6.006], [6.187, 1.751, 10.409], [1.01, 7.129, 11.498], [1.116, 0.447, 8.356], [2.504, 1.571, 13.871], [8.209, 4.13, 6.748], [3.106, 8.949, 5.328], [7.582, 4.87, 12.734], [1.232, 5.099, 9.925], [6.885, 6.485, 10.987], [4.196, 0.576, 11.98], [8.014, 2.541, 6.98], [8.266, 6.064, 8.648], [7.14, 6.476, 12.693], [0.682, 6.831, 7.523], [0.907, 7.991, 6.445], [9.672, 0.478, 13.198], [4.88, 0.82, 10.524], [1.533, 2.036, 8.341], [6.153, 10.192, 14.019], [8.243, 2.182, 8.552], [10.202, 3.62, 12.862], [2.145, 10.183, 7.363], [6.48, 2.259, 6.572], [1.941, 6.415, 12.696], [10.131, 0.107, 7.793], [10.202, 5.732, 6.867], [7.329, 4.043, 10.114], [7.892, 6.78, 6.154], [8.597, 5.654, 7.098], [3.987, 2.076, 7.381], [8.492, 9.428, 5.916], [9.375, 5.726, 10.852], [8.795, 4.018, 13.493], [5.518, 6.446, 13.156], [7.019, 0.333, 12.774], [5.31, 1.259, 7.013], [0.48, 10.253, 5.357], [3.674, 1.731, 9.852], [3.064, 2.584, 8.58], [1.292, 10.46, 9.875], [2.694, 5.064, 12.366], [2.675, 5.5, 9.214], [4.514, 7.605, 13.829], [10.339, 5.779, 15.239], [5.45, 0.267, 17.974], [7.11, 9.988, 15.282], [1.991, 9.294, 21.858], [8.293, 0.55, 17.816], [7.183, 9.417, 18.418], [7.252, 7.934, 19.849], [8.99, 9.294, 21.856], [3.815, 9.389, 18.459], [2.04, 6.765, 19.603], [3.742, 8.968, 23.671], [2.226, 0.172, 17.937], [3.548, 4.396, 16.113], [0.161, 0.176, 19.646], [1.987, 1.321, 21.656], [0.224, 4.195, 18.218], [0.248, 5.404, 19.982], [5.602, 5.462, 18.044], [5.49, 4.042, 21.857], [7.24, 2.736, 19.836], [8.991, 4.046, 21.86], [5.492, 6.81, 19.573], [2.158, 8.142, 17.893], [3.74, 1.275, 23.611], [0.24, 6.527, 23.621], [3.742, 10.407, 22.14], [8.955, 5.54, 18.076], [7.241, 6.526, 23.616], [1.992, 4.046, 21.855], [0.148, 10.055, 16.251], [7.182, 0.153, 20.043], [3.784, 0.186, 20.023], [5.482, 1.616, 19.501], [0.243, 3.716, 23.67], [0.333, 7.902, 19.68], [5.49, 7.822, 23.247], [0.24, 10.409, 22.141], [7.309, 4.256, 18.45], [7.239, 3.716, 23.672], [0.191, 2.719, 19.729], [0.24, 8.97, 23.67], [8.988, 1.322, 21.66], [2.085, 5.375, 18.167], [3.926, 4.231, 17.991], [5.762, 2.952, 17.781], [1.651, 2.732, 17.708], [8.937, 1.592, 19.427], [9.049, 6.915, 19.54], [8.99, 7.822, 23.247], [8.992, 6.573, 21.662], [3.742, 6.526, 23.619], [5.49, 2.57, 23.246], [5.488, 1.321, 21.66], [0.24, 1.276, 23.613], [1.917, 1.602, 19.403], [7.239, 8.967, 23.671], [3.83, 5.427, 19.991], [5.488, 6.569, 21.663], [8.961, 8.467, 18.066], [8.991, 2.571, 23.246], [1.99, 7.823, 23.25], [8.93, 3.057, 17.875], [7.236, 5.44, 20.061], [0.241, 5.161, 22.147], [5.492, 9.292, 21.854], [3.742, 5.16, 22.145], [7.241, 1.275, 23.617], [0.375, 9.313, 18.044], [7.241, 5.158, 22.145], [1.989, 6.573, 21.666], [1.991, 2.571, 23.242], [7.242, 10.409, 22.143], [3.74, 3.717, 23.67], [5.481, 8.256, 18.046], [8.984, 5.041, 14.754], [10.312, 7.231, 15.859], [3.084, 7.609, 12.892], [1.073, 6.069, 14.029], [0.756, 1.689, 11.805], [4.799, 4.81, 11.638], [9.205, 8.997, 14.789], [2.338, 6.568, 16.228], [1.54, 1.177, 16.016], [6.867, 1.523, 16.308], [3.716, 2.667, 19.396], [2.849, 8.697, 10.592], [8.024, 2.555, 13.834], [3.744, 7.971, 19.892], [2.43, 3.914, 14.293]]}, "structure_after_r2SCAN": {"cell_angstrom": [10.5, 10.5, 29.0], "elements": "Si O O O O Si Si O O O Si O Si O O Si Si O Si Si O O O O O O O Si O O Si O O O O O O O Si O Si Si O O Si O Si O O O O Si O O O O Si O O O Si O O Si O O Si O O Si Si Si O O O O Hf O O Hf Hf O O O O O Hf O O O O O Hf O O O Hf O O O O O O Hf O O Hf Hf Hf O O O O O Hf O O Hf Hf Hf O O Hf O O Hf O O O O Hf Hf O O Hf O Hf O Hf Hf O Hf Hf O O O O O O Sr Ca Ca Ca Ca Ca O Sr O O Ca", "tags": "1111101001001000110101010100110100111100100110101001001000011110010110111121112112111211121211222122111121221212211111122222212121221122221222221111111111111111", "positions_angstrom": [[8.412, 1.222, 12.768], [4.179, 7.614, 15.284], [5.365, 8.939, 13.278], [8.113, 7.519, 13.316], [0.78, 4.544, 15.961], [1.683, 9.349, 6.051], [0.253, 6.336, 10.276], [3.358, 4.165, 8.647], [4.925, 0.256, 5.809], [3.668, 6.399, 10.046], [9.61, 0.079, 6.236], [5.833, 0.377, 8.276], [4.128, 1.542, 13.284], [0.012, 7.313, 8.928], [5.95, 8.423, 5.48], [5.747, 9.278, 8.546], [7.637, 2.432, 10.052], [4.571, 3.006, 12.888], [7.364, 8.308, 6.324], [7.95, 5.566, 10.155], [2.105, 6.207, 7.895], [8.617, 1.848, 11.194], [8.967, 1.576, 6.058], [5.129, 0.815, 14.376], [4.511, 8.769, 7.6], [5.181, 9.626, 10.079], [7.072, 8.589, 7.907], [4.584, 9.181, 6.006], [6.19, 1.774, 10.383], [1.08, 7.105, 11.466], [1.116, 0.447, 8.356], [2.581, 1.573, 13.807], [8.209, 4.13, 6.748], [3.106, 8.949, 5.328], [7.597, 4.828, 12.732], [1.224, 5.086, 9.898], [6.898, 6.464, 11.0], [4.208, 0.534, 11.932], [8.014, 2.541, 6.98], [8.266, 6.064, 8.648], [7.18, 6.439, 12.71], [0.682, 6.831, 7.523], [0.907, 7.991, 6.445], [9.742, 0.444, 13.131], [4.905, 0.816, 10.496], [1.533, 2.036, 8.341], [6.228, 10.14, 13.929], [8.243, 2.182, 8.552], [10.197, 3.592, 12.737], [2.145, 10.183, 7.363], [6.48, 2.259, 6.572], [2.03, 6.33, 12.619], [10.131, 0.107, 7.793], [10.202, 5.732, 6.867], [7.366, 4.042, 10.111], [7.892, 6.78, 6.154], [8.597, 5.654, 7.098], [3.987, 2.076, 7.381], [8.492, 9.428, 5.916], [9.393, 5.75, 10.856], [8.828, 3.968, 13.45], [5.57, 6.4, 13.191], [7.074, 0.302, 12.682], [5.31, 1.259, 7.013], [0.48, 10.253, 5.357], [3.685, 1.716, 9.833], [3.064, 2.584, 8.58], [1.308, 10.449, 9.865], [2.773, 4.978, 12.267], [2.675, 5.5, 9.214], [4.59, 7.612, 13.792], [10.459, 5.674, 15.156], [5.654, 0.277, 17.816], [7.192, 9.929, 15.178], [2.194, 9.298, 21.694], [8.503, 0.538, 17.655], [7.379, 9.412, 18.278], [7.452, 7.947, 19.703], [9.192, 9.298, 21.693], [4.01, 9.384, 18.291], [2.23, 6.769, 19.451], [3.944, 8.972, 23.507], [2.392, 0.161, 17.794], [3.758, 4.526, 15.978], [0.351, 0.178, 19.513], [2.19, 1.326, 21.493], [0.419, 4.168, 18.102], [0.441, 5.411, 19.824], [5.813, 5.473, 17.889], [5.693, 4.047, 21.693], [7.43, 2.745, 19.673], [9.194, 4.05, 21.696], [5.698, 6.824, 19.417], [2.338, 8.136, 17.758], [3.943, 1.28, 23.447], [0.442, 6.532, 23.458], [3.945, 10.411, 21.976], [9.16, 5.527, 17.91], [7.444, 6.53, 23.452], [2.194, 4.05, 21.691], [0.333, 9.962, 16.11], [7.39, 0.17, 19.877], [3.982, 0.196, 19.845], [5.671, 1.623, 19.355], [0.446, 3.72, 23.506], [0.516, 7.905, 19.534], [5.693, 7.826, 23.083], [0.442, 10.413, 21.977], [7.509, 4.255, 18.296], [7.442, 3.721, 23.508], [0.398, 2.715, 19.59], [0.442, 8.974, 23.506], [9.191, 1.327, 21.496], [2.252, 5.374, 18.012], [4.129, 4.261, 17.868], [5.94, 2.96, 17.624], [1.871, 2.724, 17.564], [9.129, 1.586, 19.284], [9.235, 6.903, 19.383], [9.192, 7.827, 23.084], [9.194, 6.578, 21.499], [3.945, 6.53, 23.455], [5.693, 2.575, 23.082], [5.691, 1.326, 21.496], [0.443, 1.28, 23.449], [2.132, 1.596, 19.268], [7.441, 8.972, 23.507], [4.029, 5.437, 19.797], [5.691, 6.574, 21.499], [9.148, 8.448, 17.892], [9.193, 2.575, 23.082], [2.192, 7.828, 23.087], [9.132, 3.039, 17.732], [7.45, 5.454, 19.888], [0.444, 5.165, 21.984], [5.694, 9.297, 21.691], [3.944, 5.164, 21.982], [7.444, 1.279, 23.454], [0.569, 9.304, 17.948], [7.444, 5.162, 21.981], [2.192, 6.578, 21.502], [2.193, 2.575, 23.079], [7.444, 10.413, 21.98], [3.943, 3.721, 23.507], [5.687, 8.259, 17.893], [9.071, 4.96, 14.717], [10.462, 7.125, 15.77], [3.165, 7.524, 12.854], [1.151, 5.971, 13.92], [0.831, 1.687, 11.802], [4.893, 4.778, 11.621], [9.288, 8.89, 14.853], [2.445, 6.591, 16.112], [1.602, 1.161, 15.916], [7.046, 1.508, 16.212], [3.912, 2.686, 19.254], [2.886, 8.73, 10.655], [8.08, 2.497, 13.798], [3.943, 7.982, 19.726], [2.576, 3.901, 14.304]]}, "run_times": ["melt and quench of 2 cells with the learned potential PET-MAD, 64 runs (160 atoms): 1,913 to 5,039 s each on 4 vCPUs (AMD EPYC, Intel Xeon).", "r²SCAN relaxation, 128 runs (160 atoms): 140 to 830 s each on 16 vCPUs (AMD EPYC, Intel Xeon).", "HSE06 single point, 4 runs (160 atoms): 437 to 638 s each on 16 vCPUs (AMD EPYC)."]}